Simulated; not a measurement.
{"formula": "Ag5Co2F12", "space_group": "C2/m", "property": "electric field gradients and quadrupole couplings", "method": {"name": "r²SCAN+U (U = 2.3 eV on Co)", "program": "dft", "known_error": "In our tests on 74 crystals, none a known magnet or with a U, 83 quadrupole couplings lay typically 10% from the measured ones, but small ones can be far off, and in four salts with nearly degenerate d orbitals Fe's Mössbauer splittings were mostly 1.6 to 3 times too large."}, "notes": ["The gradients are for atoms at rest. Vzz is the tensor's principal value of largest size. A coupling is the size of eQVzz/h, for the isotope's tabulated quadrupole moment Q (Stone, IAEA, INDC(NDS)-0833, 2021). A site's number counts its element's sites in the structure's order.", "The gradients are those of the magnetic state, whose order, uneven filling of the orbitals or slight distortion can give a site a gradient or an asymmetry that the structure's symmetry forbids. Where it makes a site's atoms differ, the largest is given. An NQR line leaves out the hyperfine field of that order, which would split it.", "The remaining notes are on the crystal's structure and ground state.", "r²SCAN+U can choose the wrong magnetic order, or give one to a crystal that really has none."], "caution": "Some of these results are doubtful; see the notes after them.", "values": {"sites": {"Ag1": {"Vzz_1e21_V_per_m2": -12.9, "asymmetry": 0.29}, "Ag2": {"Vzz_1e21_V_per_m2": 5.57, "asymmetry": 0.66}, "Ag3": {"Vzz_1e21_V_per_m2": 2.93, "asymmetry": 0.19}, "Co": {"Vzz_1e21_V_per_m2": 12.6, "asymmetry": 0.01, "Vzz_axis": "towards a neighbouring F", "isotope": "59Co", "quadrupole_coupling_size_MHz": 128, "highest_NQR_line_MHz": 27.5}, "F1": {"Vzz_1e21_V_per_m2": -6.54, "asymmetry": 0.64}, "F2": {"Vzz_1e21_V_per_m2": 4.16, "asymmetry": 0.84}, "F3": {"Vzz_1e21_V_per_m2": 9.55, "asymmetry": 0.26}, "F4": {"Vzz_1e21_V_per_m2": 7.09, "asymmetry": 0.17}}}, "structure": {"cell": {"a": 12.495, "b": 6.1, "c": 7.482, "beta": 108.69}, "sites": [["Ag", "2a", 0, 0, 0], ["Ag", "4i", 0.2948, 0, 0.106], ["Ag", "4i", 0.3007, 0, 0.6908], ["Co", "4h", 0, 0.2487, 0.5], ["F", "4i", -0.0063, 0, 0.3292], ["F", "4i", 0.5037, 0, 0.6759], ["F", "8j", 0.1345, 0.2344, 0.0663], ["F", "8j", 0.1549, 0.2637, 0.5726]], "relaxed_in": "r²SCAN+U (U = 2.3 eV on Co)", "starting_structure": "a calculated one from the Alexandria database"}, "ground_state": {"method": "r²SCAN+U", "program": "dft", "energy_above_hull_meV_per_atom": 21, "magnetic_order": "antiferromagnetic"}, "notes_on_the_results": {"notes": ["By Löwdin's projections, Co's d orbitals hold 6.79 electrons, and dxy + dx²−y² − (dxz + dyz)/2 − dz² is +0.66, with z along the axis of Vzz. These counts move charge from anions to cations, so they compare only between sites with like neighbours, and to about 0.03 electron. A positive imbalance makes Vzz more positive, but uneven p orbitals, which aren't counted, often outweigh it.", "Where the asymmetry is near 1, Vzz's sign and axis say little.", "The remaining notes are on the crystal's structure and ground state.", "The electrons with a U may settle in several states, and this is the lowest that a search found in this cell.", "The crystal has moments on Ag, which has no U, and in our tests on such compounds so narrow a gap in r²SCAN+U was typically a seventh of HSE06's."]}, "run_times": {"this_property": ["r²SCAN+U single point with electric field gradients (38 atoms, 168 k-points, spin-polarised): 4.0 min on 16 vCPUs (AMD EPYC).", "r²SCAN+U single point (38 atoms, 168 k-points, spin-polarised): 3.9 min on 16 vCPUs (AMD EPYC).", "Together these used 2.1 vCPU-hours."]}}